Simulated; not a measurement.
{"formula": "PbSn2Cl6", "space_group": "P2_1/c", "property": "relaxed structure and formation energy", "method": {"name": "r²SCAN+rVV10", "program": "dft"}, "notes": ["The values with spin–orbit coupling rest on a further run, with no atom moved. All the others leave it out. In our tests on four compounds of Pb, formation energies lay 0.12 eV per atom below measured enthalpies on average without the coupling, and 0.03 below with it.", "The hull is built from a list of measured and predicted phases of these elements, in the same method. Most of those were relaxed by a learned potential and then loosely by DFT, which in a few left the potential's cell as it was.", "Without spin–orbit coupling, which lowers free atoms of Tl, Pb, Bi and Po, the cohesive energy is too high.", "A label such as Cl1 counts that element's sites, in the structure's order.", "The formation energy is relative to fcc Pb, grey Sn and Cl₂ molecules.", "Without spin–orbit coupling, the gap in r²SCAN+rVV10 of a halide of Tl or Pb is typically about 10% too narrow.", "With spin–orbit coupling a gap in r²SCAN+rVV10 is usually too narrow, so it needn't be nearer the real one than the gap without."], "caution": "Some of these results are doubtful; see the notes after them.", "values": {"formation_energy_eV_per_atom": -1.268, "energy_above_hull_meV_per_atom": 32, "cohesive_energy_eV_per_atom": 3.26, "band_gap_eV": 2.92, "gap_is_direct": false, "least_direct_gap_eV": 2.98, "density_g_per_cm3": 4.47, "volume_Å3_per_atom": 27.13, "magnetic_order": "none", "formation_energy_with_spin_orbit_eV_per_atom": -1.227, "band_gap_with_spin_orbit_eV": 2.58, "least_direct_gap_with_spin_orbit_eV": 2.65, "dimensions_of_bonding": 3, "is_polar": false, "nearest_neighbours_Å": {"Sn–Cl": 2.66, "Pb–Cl": 2.89}, "neighbours": {"Pb": "6 Cl (2 at 2.89 and 4 at 2.91 Å)", "Sn": "6 Cl (3 at 2.66 to 2.68 and 3 at 3.12 to 3.16 Å) [1 more Cl at 3.66 Å]", "Cl1": "2 Sn at 2.68 and 3.15 Å and 1 Pb at 2.91 Å", "Cl2": "2 Sn at 2.66 and 3.16 Å and 1 Pb at 2.89 Å", "Cl3": "2 Sn at 2.66 and 3.12 Å and 1 Pb at 2.91 Å"}, "lowest_mixture_of_other_formulas": [{"formula": "SnCl2", "space_group": "Pnma", "share_of_atoms": 0.667, "formation_energy_eV_per_atom": -1.218, "structure_is_from": "the Materials Project"}, {"formula": "PbCl2", "space_group": "Pnma", "share_of_atoms": 0.333, "formation_energy_eV_per_atom": -1.464, "structure_is_from": "the Materials Project"}], "energy_above_that_mixture_meV_per_atom": 32}, "structure": {"cell": {"a": 7.641, "b": 4.846, "c": 15.166, "beta": 119.6}, "sites": [["Pb", "2a", 0, 0, 0], ["Sn", "4e", 0.3283, 0.0994, 0.8325], ["Cl", "4e", 0.0943, 0.7684, 0.3567], ["Cl", "4e", 0.2919, 0.754, 0.6884], ["Cl", "4e", 0.383, 0.245, 0.0449]], "relaxed_in": "r²SCAN+rVV10", "before_relaxation": {"source": "a calculated one from the Alexandria database", "space_group": "P2_1/c", "cell": {"a": 7.573, "b": 6.401, "c": 14.614, "beta": 120.02}, "sites": [["Pb", "2a", 0, 0, 0], ["Sn", "4e", 0.3229, 0.0019, 0.8244], ["Cl", "4e", 0.0722, 0.7467, 0.3524], ["Cl", "4e", 0.3054, 0.7434, 0.677], ["Cl", "4e", 0.3639, 0.2195, 0.0285]]}}, "notes_on_the_results": {"notes": ["DFT reaches this structure both by itself and after a learned potential has taken the relaxation's first steps. No distortion of lower symmetry was looked for, except any that an order of spins or orbitals brings, so the crystal may be unstable against one.", "The crystal's relaxation moved far from the starting structure.", "Through its 6 Cl, Pb shares edges with 4 Sn, and corners with 4 Sn. Through its 6 Cl, Sn shares edges with 2 Pb and 1 Sn, and corners with 2 Pb and 4 Sn (Sn–Cl–Sn 118 to 120°).", "Another structure of this formula, one from Alexandria in space group P2_1/c too, is level with the crystal, and has nearly the same volume.", "No moments survive from a start with parallel spins.", "The band gap is indirect, from a point near k = (0, 0.41, 0) to the zone-boundary point k = (0, 0.5, 0.5). At their nearest, the two edges' k-points lie 0.27 Å⁻¹ apart. The least direct gap lies at a point near k = (0, 0.48, 0). Here k is in the reciprocal axes of the conventional cell."], "on_the_method": {"known_error": "On compounds with a large volume per atom in our tests, it missed measured formation enthalpies by 0.06 eV per atom and volumes by 1.7% on average. Its competing phases and elements may have used any of our builds. Put on one zero, their energies agreed within 0.13 meV per atom in nine of ten, but about one magnetic run in fifty ended in another state."}}, "run_times": {"relaxation_and_ground_state": ["The learned potential PET-MAD, first guess at the structure, which DFT may not use (18 atoms): 13 s on 4 vCPUs (AMD EPYC).", "r²SCAN+rVV10 single point, 3 runs (18 atoms): from 7 s to 11 s (both of those: 18 k-points, spin-polarised) on 16 vCPUs, summing to 26 s.", "r²SCAN+rVV10 single point (18 atoms, 12 k-points): 15 s on 4 vCPUs (Intel Xeon).", "r²SCAN+rVV10 relaxation, 4 runs (18 atoms): from 3 s (12 k-points, 2 steps) to 32 s (18 k-points, 7 steps) on 16 vCPUs, summing to 53 s.", "r²SCAN+rVV10 single point with band energies, 3 runs (18 atoms, 24 k-points): from 6 s (bands at 9 k-points) to 11 s (bands at 54 k-points) on 16 vCPUs (Intel Xeon), summing to 25 s.", "r²SCAN+rVV10+SOC single point with band energies, 2 runs (18 atoms, 12 k-points): 21 s (with a search for the band edges over many further k-points) and 34 s (bands at 16 k-points) on 16 vCPUs (Intel Xeon).", "Together these used 44 vCPU-minutes."]}}